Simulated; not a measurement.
{"formula": "BaSiO3", "space_group": "P2_12_12_1", "property": "barrier to an ion's migration", "of": {"ion": "Ba", "charge": 2, "mechanism": "vacancy", "path": "the easiest"}, "method": {"name": "HSE06 in a supercell, on paths from nudged elastic bands in the learned potential PET-MAD", "program": "The DFT code, with UPET 0.3.1 and ASE 3.30 for the paths", "known_error": "In our tests on 21 barriers of charged defects in insulators, nearly all of them vacancies, HSE06 missed the measured one by 0.16 eV on average and was too low in 17, where r²SCAN missed by 0.13 eV."}, "notes": ["The barrier is the least energy, above the lowest form of one isolated vacancy, at which the hops that were found join into an endless path. The energy to make the vacancy, its binding to other defects, and zero-point motion are left out.", "The supercell has 80 atoms and repeats every 10.8 Å, with the crystal's lattice held. The vacancy is made by removing Ba²⁺, against a uniform background charge, so no polaron goes with it. The lattice is r²SCAN's, and HSE06's own could give another barrier. The potential has no notion of charge, so its own energies may be those of another charge.", "The potential's own figures and the size corrections come from structures that the learned potential PET-MAD relaxed and DFT didn't. The potential was trained on r²SCAN, and has no notion of charge.", "Each energy has its own size correction, for the strain between the defect and its periodic copies, which the potential finds in a cell of 320 atoms. By a sum over point charges, the charge's interaction with its copies makes the barrier too high by about 0.6 eV divided by the static permittivity, which wasn't calculated.", "HSE06 samples the supercell's whole zone with one special k-point.", "The search follows a limited number of forms and hops, and can miss a lower path.", "Fixed settings of the search for hops, unless a run says otherwise: BFGS relaxes the defect's forms to 0.015 eV/Å or for 150 steps, whichever comes first. Each hop is first relaxed halfway along, in up to 5 of the roomiest ways past the atoms in between. Only hops that may bear on a barrier, and a few more, get a band, by one of those ways. Another way gets one only if its middle lies below that band's top, so a lower way can be missed. A band starts with 5 to 9 images between its ends, and has springs of 1 eV/Å² and the improved tangent. FIRE moves it to 0.3 eV/Å or for 25 steps, and then, with its top image climbing and looser limits for the others, to 0.04 eV/Å or for 80 steps. A band that passes a resting place is split there. A top image that hasn't settled is then moved on its own, by BFGS. A hop is given up if its ends relax to other places, if over 0.12 eV/Å is left on its top image, or if an atom jumps over 2.2 Å between images. In a larger cell BFGS relaxes each form and saddle to 0.01 eV/Å or for 110 steps, with a saddle kept from moving along its band. Any band still running 120 minutes into the search is stopped, and so is any relaxation at 180 minutes.", "Fixed settings of DFT's correction of a hop: it takes up to 10 quasi-Newton steps, which start from the potential's force constants and move no atom over 0.2 Å. They end once the next is predicted to change the energy by under 0.02 eV, or 0.06 after the last that is allowed, and that change is added. A saddle whose first forces reach 0.15 eV/Å (rms) is also tested by a step off it, if any step is left. HSE06 takes its own such steps after the semilocal functional's, from that one's geometry and force constants wherever it has settled the cell.", "The remaining notes are on the crystal's structure and ground state.", "A real form can lie above another if it is made at high pressure or temperature. DFT can also misrank two forms, as r²SCAN puts rutile above anatase, and hcp Co above bcc.", "The gap in r²SCAN is typically 20 to 30% too narrow, by our tests."], "structure": {"cell": {"a": 4.589, "b": 5.618, "c": 12.475}, "sites": [["Ba", "4a", 0.229, 0.1867, 0.1426], ["Si", "4a", 0.1759, 0.8004, 0.9266], ["O", "4a", 0.1771, 0.2794, 0.5434], ["O", "4a", 0.2408, 0.0762, 0.904], ["O", "4a", 0.2436, 0.6141, 0.8329]], "relaxed_in": "r²SCAN", "starting_structure": "a calculated one from the Materials Project"}, "values": {"barrier_eV": 0.75, "path_crosses_the_crystal": "along b", "hops_calculated_in_DFT": [{"between": "two Ba sites", "length_Å": 4.41, "saddle_above_the_lowest_form_eV": 0.75}], "neighbours_of_the_moving_ion": {"at_the_limiting_saddle": "3 O at 2.49 to 2.63 Å, 3 more O at 3.09 to 3.23 Å and 2 Si at 3.24 to 3.33 Å", "nearest_other_atom_there": "O at 3.63 Å", "nearest_O_there_had_they_not_moved": "1.90 to 2.72 Å", "nearest_O_when_it_is_on_its_lattice_site": "7 at 2.63 to 3.04 Å"}, "size_correction_in_the_barrier_eV": -0.15, "by_the_learned_potential_alone": {"barrier_eV": 0.85, "energies_along_the_limiting_hop_without_size_correction_eV": [0.02, 0.18, 0.52, 1.0, 0.93, 0.84, 0.52, 0.22, 0.04], "limiting_hop_bows_by_Å": 0.6}}, "ground_state": {"method": "r²SCAN", "program": "dft", "energy_above_hull_meV_per_atom": 15, "magnetic_order": "none"}, "notes_on_the_results": {"notes": ["The potential, which knows no charge, moves other atoms by over 0.7 Å, so HSE06 also started the charged vacancy without that move. Those atoms ended in about the same places from both starts, which needn't be where the potential has them.", "For comparison, r²SCAN by the DFT code puts the limiting saddle 0.77 eV above the same form of the vacancy, with the same correction for the cell's size, where HSE06 has 0.75.", "On the vacancy as r²SCAN had relaxed it, HSE06 found forces of 0.08 eV/Å (rms), and took 1 step, which moved atoms by up to 0.06 Å. On the saddle as r²SCAN had relaxed it, HSE06 found forces of 0.09 eV/Å (rms), and took 1 step, which moved atoms by up to 0.09 Å.", "Of 5 candidate hops, the potential has a finished band for 4. With no correction for the cell's size, it has the limiting hop's top at 1.00 eV. The lowest hops that this calculation left to the potential are one of 4.29 Å, with its top at 1.49 eV; one of 4.61 Å, at 1.63 eV; one of 4.59 Å along a, at 1.70 eV. Those with no finished band include one of 5.62 Å along b, whose roughly relaxed middle lies at 2.93 eV.", "HSE06's barrier was sought only for the easiest path. In the semilocal functional, the easiest path takes 0.77 eV, and joining hops into one network in all three directions takes 1.22 eV, by a calculation that rests partly on structures which only the potential relaxed.", "In the supercell the potential has 1.00 eV for the saddle that limits its own easiest path, and on the same structures, with no atom moved, a second potential, PET-OMat, has 0.91 eV.", "The remaining notes are on the crystal's structure and ground state.", "The crystal lies 15 meV per atom above another structure of this formula, one from the Materials Project in space group C2/c."]}, "run_times": {"this_property": ["HSE06 single point, 9 runs: from 28 s (20 atoms, 12 k-points) to 69 s (79 atoms, 1 k-point, charged cell) on 16 vCPUs (AMD EPYC), summing to 8.4 min.", "r²SCAN single point, 10 runs: from 12 s (20 atoms, 12 k-points) to 30 s (79 atoms, 1 k-point, charged cell) on 4 vCPUs (AMD EPYC), summing to 4.2 min.", "The learned potential PET-MAD, relaxations and nudged elastic bands for a vacancy's hops, then single points of the smaller cell in PET-OMat (79 atoms, at least 4 paths, minima and saddles relaxed again with 319 atoms): 12 min on 16 vCPUs (AMD EPYC).", "The learned potential PET-MAD, finite-difference Hessian to precondition DFT's steps, 3 runs (79 atoms): 63 s to 1.8 min each on 4 vCPUs, summing to 4.7 min.", "Together these used 6.1 vCPU-hours."]}}